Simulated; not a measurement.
{"formula": "Ba3YFe2O9", "space_group": "P-3m1", "property": "orbital make-up of the electronic states", "method": {"name": "r²SCAN+U (U = 2.5 eV on Fe), with Löwdin's projections of the states", "program": "our DFT code", "known_error": "In our tests on eleven compounds of Cr to Ni, VASP's U, which acts on other orbitals than our DFT code's, gave the d states 1 to 9 points more of the valence edge, in one made the lowest empty state another band's, and moved the d states' centre up by up to 0.4 eV and the anion's p down by up to 0.6 in the five where those were compared, while another choice of orbitals often changes a share by 10 to 60% of itself."}, "notes": ["Our DFT code projects the states on free atoms' orbitals, made orthogonal by Löwdin's method, and our own script averages over energy, so counts and shares are approximate.", "A shell's centre is the mean energy of the middle 80% of its filled states, over all its element's atoms, and its marks are the means around their 10% and 90% points. Its count includes its share of the bonds, so a formally empty shell has one too.", "What a shell has below the lowest energy that is counted, as in the 2s bands of N, O and F, is left out, so its count can be short.", "Energies are from the Fermi level, and states are counted down to −12 eV, or −17 for Ba 5p. A shell may have gaps between its marks, so its centre is a mean and needn't be a level. Weight in a distant band can pull a mark far out, and the centre too.", "The U lowers the filled states of the shell that it acts on and raises the empty ones, so these figures depend on its size.", "Densities of states are of both spins, and are converged to about 5%, except beside narrow peaks and in dips. Those at the Fermi level are averaged over about 0.1 eV, so beside a steep edge they take in its tail.", "The rest of the states lies in shells that aren't named, such as most elements' outer s, or in no orbital, as between the atoms. Most metals' empty p shells aren't projected on, so their neighbours' counts and shares take in part of that weight.", "The empty d shell of Ba is projected on for the shares, and not for the counts.", "The d shells of Ba and Y are wide enough to take in part of the neighbours' states, so their weight in the filled states and at the Fermi level can be too high.", "These states are calculated without spin–orbit coupling, which would split Ba 5p.", "The remaining notes are on the crystal's structure and ground state.", "r²SCAN+U can choose the wrong magnetic order, or give one to a crystal that really has none."], "caution": "The crystal's structure or ground state is in some doubt; see the notes after the results.", "structure": {"cell": {"a": 5.745, "c": 7.072}, "sites": [["Ba", "1a", 0, 0, 0], ["Ba", "2d", "1/3", "2/3", 0.3193], ["Y", "1b", 0, 0, 0.5], ["Fe", "2d", "1/3", "2/3", 0.836], ["O", "3e", 0.5, 0, 0], ["O", "6i", 0.1782, 0.8218, 0.6855]], "relaxed_in": "r²SCAN+U (U = 2.5 eV on Fe)", "starting_structure": "a calculated one from the Alexandria database"}, "values": {"filled_shells": {"Ba 5p": {"electrons_per_atom": 5.9, "centre_eV": -10.38, "lower_mark_eV": -10.7, "upper_mark_eV": -8.9}, "Y 4d": {"electrons_per_atom": 1.4, "centre_eV": -2.87, "lower_mark_eV": -7.4, "upper_mark_eV": -1.2}, "Fe 3d": {"electrons_per_atom": 5.6, "centre_eV": -5.68, "lower_mark_eV": -6.6, "upper_mark_eV": -2.2}, "O 2p": {"electrons_per_atom": 5.1, "centre_eV": -2.03, "lower_mark_eV": -4.6, "upper_mark_eV": -0.6}}, "states_at_the_fermi_level_per_eV_per_atom": 0.16, "mean_states_per_eV_per_atom_in_ranges_from_the_fermi_level": {"−1.5 to 0 eV": 0.95, "−0.3 to 0 eV": 0.4, "0 to 0.3 eV": 0.16, "0 to 1.5 eV": 0.1}, "shares_at_the_fermi_level_percent": {"O 2p": 76, "Fe 3d": 16, "Y 4d": 2, "the rest": 6}, "states_at_the_fermi_level_per_eV_per_atom_of_its_element": {"Ba 5d": 0.004, "Y 4d": 0.048, "Fe 3d": 0.19, "O 2p": 0.21}}, "ground_state": {"method": "r²SCAN+U", "program": "our DFT code", "energy_above_hull_meV_per_atom": 50, "magnetic_order": "ferromagnetic"}, "notes_on_the_results": {"notes": ["Within 1.5 eV of the Fermi level the density of states, per eV and atom and averaged over about 0.1 eV, is highest (1.40) at −1.25 eV. It stays above half of that from −1.93 to −0.38 eV, which reaches beyond those 1.5 eV. Within 1.5 eV of the Fermi level it is lowest (0.034) at +0.55 eV.", "The remaining notes are on the crystal's structure and ground state.", "Another structure of this formula, one built by analogy with a form of Ba₃YRu₂O₉, in space group Cmc2_1, lies 48 meV per atom below the crystal.", "The Fe ions lie on a symmetry axis and, by a rough count from the net moment, may have their d level partly filled, and no run started from a Jahn–Teller distortion that alternates from ion to ion. So r²SCAN+U could have missed a gap that needs such a distortion, or an order of the orbitals or charges.", "The electrons with a U may settle in several states, and this is the lowest that a search found in this cell.", "The crystal comes out as a metal with its U, which suits insulators: a U favours moments, and an order of charges or orbitals that would open a gap can be missed."]}, "run_times": {"this_property": ["Our DFT code, r²SCAN+U single point with density of states, 2 runs (15 atoms, 245 k-points, 1,690-point k-mesh for the density of states, spin-polarised): 30 to 41 s each on 16 vCPUs (AMD EPYC).", "Of these, the runs added for the analysis of the shells (methods run: r²SCAN+U) used 11 vCPU-minutes.", "Of these, the runs added for the analysis of the Fermi level (methods run: r²SCAN+U) used 8.0 vCPU-minutes.", "A calculation may also rest on runs that weren't added for it."]}}